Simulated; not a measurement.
{"formula": "CdZnTeSe", "space_group": "I2_12_12_1", "property": "orbital make-up of the electronic states", "method": {"name": "r²SCAN+rVV10, with Löwdin's projections of the states", "program": "our DFT code", "known_error": "In our tests on 61 crystals, our DFT code and VASP agreed within 0.05 eV on a centre and 1 point on a share nine times in ten, but another choice of orbitals often changes a share by 10 to 60% of itself, and typically moves a centre by 0.1 eV, or by 0.3 for an early metal's d and 0.7 for a metal's p."}, "notes": ["Our DFT code projects the states on free atoms' orbitals, made orthogonal by Löwdin's method, and our own script averages over energy, so counts and shares are approximate.", "A shell's centre is the mean energy of the middle 80% of its filled states, over all its element's atoms, and its marks are the means around their 10% and 90% points. Its count includes its share of the bonds, so a formally empty shell has one too.", "In our tests against measurement (in arXiv:1505.05245 and arXiv:2007.11150), r²SCAN put the d states of Zn and Cd 1.6 to 3.2 eV too high.", "Energies are from the valence-band top, and states are counted down to −17 eV. A shell may have gaps between its marks, so its centre is a mean and needn't be a level. Weight in a distant band can pull a mark far out, and the centre too.", "The shares of the highest filled and the lowest empty state are means over any states that are degenerate with them. Those within 0.3 eV can differ, since a flatter band nearby can outweigh that state.", "These states are calculated without spin–orbit coupling, which would split Se 4p and Te 5p.", "The remaining notes are on the crystal's structure and ground state.", "Without spin–orbit coupling, a narrow gap in r²SCAN+rVV10 of a compound of Sb, Te, Hg or Tl can be too wide as well as too narrow.", "With spin–orbit coupling a gap in r²SCAN+rVV10 is usually too narrow, so it needn't be nearer the real one than the gap without."], "caution": "Some of these results are doubtful; see the notes after them.", "values": {"filled_shells": {"Cd 4d": {"electrons_per_atom": 10.0, "centre_eV": -8.27, "lower_mark_eV": -8.4, "upper_mark_eV": -8.1}, "Zn 3d": {"electrons_per_atom": 10.0, "centre_eV": -6.65, "lower_mark_eV": -6.8, "upper_mark_eV": -6.4}, "Te 5s": {"electrons_per_atom": 1.9, "centre_eV": -10.9, "lower_mark_eV": -11.3, "upper_mark_eV": -7.3}, "Te 5p": {"electrons_per_atom": 5.1, "centre_eV": -2.08, "lower_mark_eV": -4.8, "upper_mark_eV": -0.6}, "Se 4p": {"electrons_per_atom": 5.2, "centre_eV": -2.55, "lower_mark_eV": -5.1, "upper_mark_eV": -1.0}}, "shares_within_0.3_eV_of_the_valence_band_top_percent": {"Te 5p": 60, "Se 4p": 32, "Zn 3d": 3, "Cd 4d": 2, "the rest": 3}, "shares_within_0.3_eV_of_the_conduction_band_bottom_percent": {"Te 5s": 12, "Se 4p": 5, "Te 5p": 5, "the rest": 78}, "shares_of_the_highest_filled_state_percent": {"Te 5p": 65, "Se 4p": 28, "Zn 3d": 3, "Cd 4d": 2, "the rest": 2}, "shares_of_the_lowest_empty_state_percent": {"Te 5s": 14, "the rest": 85}}, "structure": {"cell": {"a": 6.113, "b": 6.133, "c": 11.994}, "sites": [["Cd", "4c", 0, 0.25, 0.1165], ["Zn", "4c", 0, 0.25, 0.6147], ["Te", "4a", 0.2758, 0, 0.25], ["Se", "4b", 0.25, 0.527, 0]], "relaxed_in": "r²SCAN+rVV10", "starting_structure": "a calculated one from the Open Quantum Materials Database"}, "ground_state": {"method": "r²SCAN+rVV10", "program": "our DFT code", "energy_above_hull_meV_per_atom": 44, "magnetic_order": "none"}, "notes_on_the_results": {"notes": ["At the conduction-band bottom the band is so light that few k-points lie near it, so the shares within 0.3 eV of it may be off by 10 points.", "The rest of the states lies in shells that aren't named, such as most elements' outer s, or in no orbital, as between the atoms. At the conduction-band bottom it is so large that the named shells are a poor description. Most metals' empty p shells aren't projected on, so their neighbours' counts and shares take in part of that weight."]}, "run_times": {"this_property": ["Our DFT code, r²SCAN+rVV10 single point with density of states (8 atoms, 5×5×5 k-mesh, 10×10×10 k-mesh for the density of states): 35 s on 16 vCPUs (AMD EPYC)."]}}